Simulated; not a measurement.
{"formula": "Sb2(SO4)3", "space_group": "P2_1/c", "property": "spin–orbit splittings at the band edges", "method": {"name": "r²SCAN with spin–orbit coupling", "program": "dft", "known_error": "In our tests on 11 semiconductors with no atom heavier than tellurium, r²SCAN's split-off energies were typically 5% under the measured ones (in Carrier and Wei, arXiv:cond-mat/0403409), while its gaps are usually too narrow, and its spin splittings have had only one test against measurement (Sakano et al., arXiv:1205.3005)."}, "notes": ["The bands, and so the gap, were made self-consistent with spin–orbit coupling, with no atom moved.", "The crystal has an inversion, which with time reversal keeps every level twofold, so no band's spins are split.", "Coordinates of k are in the reciprocal axes of the conventional cell.", "The remaining notes are on the crystal's structure and ground state.", "The gap in r²SCAN is typically 20 to 30% too narrow, by our tests.", "With spin–orbit coupling a gap in r²SCAN is usually too narrow, so it needn't be nearer the real one than the gap without."], "caution": "The crystal's structure or ground state is in some doubt; see the notes after the results.", "structure": {"cell": {"a": 13.169, "b": 4.822, "c": 17.804, "beta": 126.43}, "sites": [["Sb", "4e", 0.1223, 0.1969, 0.4429], ["Sb", "4e", 0.3487, 0.0552, 0.7793], ["S", "4e", 0.1625, 0.6297, 0.6091], ["S", "4e", 0.1779, 0.6759, 0.3306], ["S", "4e", 0.4419, 0.0574, 0.6123], ["O", "4e", 0.0524, 0.5058, 0.5981], ["O", "4e", 0.0948, 0.5537, 0.2387], ["O", "4e", 0.1551, 0.5606, 0.3989], ["O", "4e", 0.1361, 0.5912, 0.0705], ["O", "4e", 0.1702, 0.5248, 0.8338], ["O", "4e", 0.2072, 0.057, 0.0666], ["O", "4e", 0.2712, 0.641, 0.7112], ["O", "4e", 0.3128, 0.5882, 0.3714], ["O", "4e", 0.3184, 0.0663, 0.5193], ["O", "4e", 0.4339, 0.5474, 0.1851], ["O", "4e", 0.4701, 0.1115, 0.3938], ["O", "4e", 0.4849, 0.1422, 0.1313]], "relaxed_in": "r²SCAN", "starting_structure": "a calculated one from the Open Quantum Materials Database"}, "values": {"r²SCAN_gap_without_the_coupling_eV": 4.72, "r²SCAN_gap_with_the_coupling_eV": 4.61, "valence_top_at": "near k = (0.5, 0.48, 0)", "conduction_bottom_at": "Γ", "valence_spin_splitting_meV": 0, "valence_spin_splitting_coefficient_α_eV_Å": 0, "conduction_spin_splitting_meV": 0, "conduction_spin_splitting_coefficient_α_eV_Å": 0}, "ground_state": {"method": "r²SCAN", "program": "dft", "energy_above_hull_meV_per_atom": 0, "magnetic_order": "none"}, "notes_on_the_results": {"notes": ["Without the coupling, neither edge is a threefold level that lies clear of the other bands, so no split-off energy is given.", "The remaining notes are on the crystal's structure and ground state.", "The ground state's band edges weren't searched for again with spin–orbit coupling, so its gap with that may be too wide."]}, "run_times": {"this_property": ["r²SCAN+SOC single point with band energies (68 atoms, 12 k-points, with a search for the band edges over many further k-points): 1.8 min on 16 vCPUs (AMD EPYC)."]}}